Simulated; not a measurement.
{"formula": "La2MgNiO6", "space_group": "C2/m", "property": "band gap", "method": {"name": "HSE06, without phonons or spin–orbit coupling, but for the values that name the coupling", "program": "dft", "known_error": "In our tests on eight compounds of Cr, Fe, Co or Ni without moments, HSE06's gap was always wider than the measured one, by 0.5 to 2.3 eV, about as much as it lay above plain r²SCAN's."}, "notes": ["If this gap lies between the filled and the empty d levels of Ni, HSE06 may overstate it, since in pyrite it sets such levels over 1 eV farther apart than GW does (Zhang and Jiang, 2021, Front. Chem. 9, 747972).", "Coordinates of k are in the reciprocal axes of the conventional cell."], "structure": {"cell": {"a": 9.404, "b": 5.417, "c": 5.49, "beta": 125.39}, "sites": [["La", "4i", 0.2491, 0, 0.7461], ["Mg", "2a", 0, 0, 0], ["Ni", "2d", 0, 0.5, 0.5], ["O", "4i", 0.2603, 0, 0.2005], ["O", "8j", 0.032, 0.2585, 0.2935]], "relaxed_in": "r²SCAN+U (U = 2.4 eV on Ni)", "starting_structure": "a calculated one from the Alexandria database"}, "values": {"band_gap_eV": 2.67, "gap_type": "indirect", "valence_top_at": "Γ", "conduction_bottom_at": "zone-boundary point k = (1, 0, 0)", "least_direct_gap_eV": 2.89, "least_direct_gap_at": "zone-boundary point k = (1, 0, 0)", "band_gap_with_spin_orbit_eV": 2.67}, "ground_state": {"method": "r²SCAN+U", "program": "dft", "energy_above_hull_meV_per_atom": 0, "band_gap_eV": 1.63, "magnetic_order": "none"}, "notes_on_the_results": {"notes": ["Spin–orbit coupling doesn't change the gap in r²SCAN on this structure, and so is taken not to change HSE06's."]}, "run_times": {"this_property": ["HSE06 single point with band energies (10 atoms, 75 k-points, bands at 6 k-points): 13 s on 16 vCPUs (AMD EPYC).", "r²SCAN single point, 2 runs (10 atoms): 7 s (72 k-points) and 21 s (7×7×7 k-mesh) on 4 vCPUs (AMD EPYC).", "r²SCAN single point with band energies, 2 runs (10 atoms, 72 k-points): 9 s (bands at 16 k-points) and 15 s (bands at 152 k-points) on 4 vCPUs (AMD EPYC).", "r²SCAN+SOC single point with band energies (10 atoms, 72 k-points, with a search for the band edges over many further k-points): 10 s on 16 vCPUs (AMD EPYC).", "Together these used 9.6 vCPU-minutes.", "Of these, the runs added for a hybrid functional (methods run: HSE06) used 3.5 vCPU-minutes.", "Of these, the runs added for a study of the band edges with spin–orbit coupling (methods run: r²SCAN, r²SCAN+SOC) used 6.1 vCPU-minutes.", "A calculation may also rest on runs that weren't added for it."]}}